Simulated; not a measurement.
{"formula": "BaAg2SiSe3S", "space_group": "P1", "property": "phonon spectrum", "method": {"name": "harmonic phonons by finite displacements in r²SCAN+rVV10", "program": "The DFT code for the forces and phonopy 4.13 for the dynamical matrices, with our own scripts for the force constants, their interpolation and the sums", "known_error": "In our tests of r²SCAN on insulators without moments, the highest optical frequency at Γ, without any longitudinal shift, was typically 1.3% from the measured one (91 crystals) and the entropy at 298 K 1.2% (62), with nine in ten within about 6 and 4%, but one soft polar mode was 30% too low. Those tests had phonopy's usual interpolation, and not this one, which hasn't been tested against measurement. It's least sure for the softest sound waves, which it can make too stiff or too soft, and so for the displacements, above all in layers, chains or molecules."}, "notes": ["The force constants are from frozen waves at 8 distinct wavevectors, on a superlattice that is at least 12 Å across.", "The LO–TO splitting is from Born charges and ε∞ found by perturbation theory with r²SCAN.", "The optical frequencies at Γ are without the shift of the longitudinal modes.", "The sums over the modes are given whether or not the crystal survives to each temperature, and leave out anharmonicity and thermal expansion.", "An instability between the calculated wavevectors could be missed, as could a weak one to a uniform strain.", "The Debye temperature is that of a Debye spectrum with the same mean frequency, and can lie far from the usual one, which rests on the sound waves.", "Wavevectors q are in the reciprocal axes of the conventional cell.", "The remaining notes are on the crystal's structure and ground state.", "r²SCAN+rVV10 puts Cu's and Ag's filled d levels too high, so such a compound's gap is typically 0.6 to 1.1 eV too narrow, and can close."], "structure": {"cell": {"a": 6.339, "b": 6.43, "c": 6.42, "alpha": 112.78, "beta": 114.26, "gamma": 101.07}, "sites": [["Ag", "1a", 0, 0, 0], ["Ag", "1a", 0.3669, 0.3692, 0.9712], ["Ba", "1a", 0.1791, 0.6934, 0.476], ["Si", "1a", 0.6983, 0.1868, 0.4789], ["Se", "1a", 0.3526, 0.8413, 0.1019], ["Se", "1a", 0.6511, 0.5294, 0.4799], ["Se", "1a", 0.7193, 0.2191, 0.8541], ["S", "1a", 0.0312, 0.1668, 0.4844]], "relaxed_in": "r²SCAN+rVV10", "starting_structure": "a calculated one from the Open Quantum Materials Database"}, "values": {"has_imaginary_modes": false, "highest_frequency_cm-1": 517, "optical_frequencies_at_gamma_cm-1": [37, 44, 46, 49, 56, 74, 99, 108, 116, 122, 136, 150, 155, 164, 189, 202, 246, 269, 401, 410, 496], "highest_longitudinal_frequency_at_gamma_cm-1": 517, "frequencies_at_zone_boundary_cm-1": {"q = (1/2, 1/2, 0)": [29, 34, 38, 43, 47, 49, 69, 73, 82, 91, 106, 110, 115, 129, 141, 168, 175, 185, 197, 245, 272, 412, 419, 503], "q = (1/2, 1/2, 1/2)": [30, 35, 40, 53, 56, 70, 74, 76, 83, 95, 106, 109, 111, 126, 141, 163, 176, 181, 201, 244, 273, 417, 426, 508], "q = (0, 1/2, 0)": [31, 40, 44, 46, 53, 57, 60, 61, 89, 95, 102, 107, 123, 136, 139, 157, 176, 186, 199, 248, 271, 409, 426, 499], "q = (0, 0, 1/2)": [32, 37, 39, 44, 47, 51, 73, 78, 85, 89, 99, 108, 121, 128, 140, 164, 177, 188, 198, 241, 273, 414, 419, 504], "q = (1/2, 0, 1/2)": [33, 41, 42, 46, 53, 60, 61, 66, 86, 96, 102, 111, 114, 134, 148, 159, 165, 186, 204, 242, 273, 409, 416, 509], "q = (1/2, 0, 0)": [34, 41, 42, 50, 50, 56, 74, 76, 79, 93, 94, 106, 112, 129, 144, 168, 172, 184, 200, 246, 271, 406, 421, 510], "q = (0, 1/2, 1/2)": [35, 40, 43, 49, 49, 53, 70, 76, 80, 90, 95, 107, 122, 126, 139, 165, 181, 187, 199, 240, 276, 417, 422, 499]}, "dispersion_cm-1": {"(ζ, 0, 0)": {"ζ = 0": [0, 0, 0, 37, 44, 46, 50, 57, 74, 99, 109, 121, 127, 138, 150, 156, 165, 191, 204, 248, 269, 401, 417, 511], "ζ = 1/8*": [15, 17, 29, 40, 44, 47, 53, 57, 74, 97, 107, 119, 126, 137, 146, 156, 171, 189, 204, 248, 269, 402, 417, 511], "ζ = 1/4*": [26, 29, 43, 44, 48, 55, 59, 64, 72, 94, 102, 115, 122, 133, 142, 160, 175, 186, 203, 247, 270, 404, 419, 510], "ζ = 3/8*": [33, 37, 43, 46, 53, 59, 66, 71, 80, 91, 96, 109, 115, 130, 143, 166, 174, 184, 201, 246, 271, 405, 420, 510], "ζ = 1/2": [34, 41, 42, 50, 50, 56, 74, 76, 79, 93, 94, 106, 112, 129, 144, 168, 172, 184, 200, 246, 271, 406, 421, 510]}, "(0, ζ, 0)": {"ζ = 0": [0, 0, 0, 37, 44, 46, 50, 56, 82, 107, 110, 119, 125, 136, 150, 155, 164, 193, 204, 248, 269, 402, 426, 496], "ζ = 1/8*": [13, 16, 25, 39, 44, 47, 51, 56, 80, 105, 108, 119, 125, 136, 147, 156, 166, 192, 203, 248, 269, 403, 426, 497], "ζ = 1/4*": [25, 29, 38, 44, 46, 49, 55, 62, 76, 99, 107, 116, 126, 136, 142, 157, 170, 190, 202, 248, 270, 406, 426, 498], "ζ = 3/8*": [30, 37, 42, 47, 49, 53, 57, 68, 81, 94, 106, 110, 125, 136, 140, 157, 174, 188, 200, 247, 271, 408, 426, 499], "ζ = 1/2": [31, 40, 44, 46, 53, 57, 60, 61, 89, 95, 102, 107, 123, 136, 139, 157, 176, 186, 199, 248, 271, 409, 426, 499]}, "(0, 0, ζ)": {"ζ = 0": [0, 0, 0, 37, 45, 46, 50, 57, 79, 99, 110, 122, 126, 136, 150, 155, 165, 189, 203, 252, 269, 403, 426, 496], "ζ = 1/8*": [15, 17, 32, 40, 45, 46, 52, 58, 78, 99, 109, 117, 125, 137, 146, 154, 171, 188, 203, 250, 270, 405, 425, 497], "ζ = 1/4*": [27, 30, 39, 44, 48, 51, 63, 66, 75, 96, 103, 111, 123, 133, 141, 158, 177, 186, 202, 246, 272, 409, 423, 500], "ζ = 3/8*": [33, 36, 38, 44, 46, 50, 71, 77, 82, 90, 98, 109, 121, 129, 141, 162, 178, 186, 200, 243, 273, 413, 420, 502], "ζ = 1/2": [32, 37, 39, 44, 47, 51, 73, 78, 85, 89, 99, 108, 121, 128, 140, 164, 177, 188, 198, 241, 273, 414, 419, 504]}}, "density_of_states": {"bin_width_cm-1": 40, "percent_of_modes": [9, 26, 17, 13, 12, 3, 8, 0, 0, 0, 8, 0, 4]}, "mean_frequency_cm-1": 156, "mean_frequency_by_element_cm-1": {"Ag": 71, "Ba": 81, "Si": 370, "Se": 141, "S": 233}, "debye_temperature_of_the_mean_frequency_K": 300, "widest_gap_cm-1": 125, "branch_groups": [{"branches": 19, "range_cm-1": [0, 207], "kinetic_energy_percent": {"Se": 43, "Ag": 31, "Ba": 16}}, {"branches": 1, "range_cm-1": [240, 252], "kinetic_energy_percent": {"S": 76, "Se": 13}}, {"branches": 1, "range_cm-1": [269, 276], "kinetic_energy_percent": {"Se": 43, "S": 41, "Si": 15}}, {"branches": 2, "range_cm-1": [401, 427], "kinetic_energy_percent": {"Si": 83, "Se": 16}}, {"branches": 1, "range_cm-1": [496, 517], "kinetic_energy_percent": {"Si": 61, "S": 38}}], "zero_point_energy_meV_per_atom": 29.1, "vibrational_free_energy_meV_per_atom": {"50 K": 28, "100 K": 21, "200 K": -5, "298 K": -42, "600 K": -198, "1000 K": -464}, "vibrational_entropy_J_per_K_mol_atoms": {"50 K": 8.0, "100 K": 17.9, "200 K": 31.5, "298 K": 40.5, "600 K": 57.3, "1000 K": 69.9}, "isochoric_heat_capacity_J_per_K_mol_atoms": {"50 K": 11.1, "100 K": 17.2, "200 K": 21.7, "298 K": 23.3, "600 K": 24.5, "1000 K": 24.8}, "isochoric_specific_heat_at_298_K_J_per_g_K": 0.286, "mean_on_site_force_constant_N_per_m": {"Ag": 50, "Ba": 60, "Si": 256, "Se": 122, "S": 130}, "rms_displacement_along_one_axis_at_298_K_Å": {"Ag": 0.176, "Ba": 0.116, "Si": 0.1, "Se": 0.114, "S": 0.116}, "rms_displacement_along_one_axis_at_0_K_Å": {"Ag": 0.055, "Ba": 0.042, "Si": 0.049, "Se": 0.046, "S": 0.056}, "rms_displacement_by_axis_at_298_K_Å": {"Ag": {"a": 0.177, "b": 0.175, "c": 0.181}, "Ba": {"a": 0.115, "b": 0.121, "c": 0.113}, "Si": {"a": 0.099, "b": 0.102, "c": 0.101}, "Se": {"a": 0.118, "b": 0.114, "c": 0.115}, "S": {"a": 0.098, "b": 0.126, "c": 0.116}}}, "ground_state": {"method": "r²SCAN+rVV10", "program": "dft", "energy_above_hull_meV_per_atom": 8, "magnetic_order": "none"}, "notes_on_the_results": {"notes": ["For the interpolation, each force constant, apart from the dipoles' part, which is summed by Ewald's method, is shared among its pair's periodic images, with weights that fall as the seventh power of their distance, and the shares are then adjusted to meet Born and Huang's conditions of rotational invariance and zero stress. That leaves the modes at the superlattice's own wavevectors as they were calculated.", "The zone's boundary is listed only where a wave doubles the cell. The softest mode there has 65% of its kinetic energy on Ag and 28% on Se. Ag moves furthest.", "The dispersion's lines are in the reciprocal axes of the conventional cell, and run from Γ up to the wave that doubles the primitive cell. A point with * is interpolated, which is least sure for the lowest branches, and can make a real mode imaginary, or an imaginary one real. At ζ = 0 the longitudinal modes have their shift for that direction."]}, "run_times": {"this_property": ["r²SCAN+rVV10 single point, 226 runs: from 12 s (8 atoms, 384 k-points) to 83 s (16 atoms, 192 k-points) on 16 vCPUs, summing to 2.5 h.", "r²SCAN DFPT permittivity and Born charges with their ground state (8 atoms, 5×5×5 k-mesh, further k-points of its own for the field's response): 51 s on 16 vCPUs (AMD EPYC).", "phonopy, phonon spectrum and thermal properties from given force constants (8 atoms): 3 s on 4 vCPUs (AMD EPYC).", "phonopy, phonon spectrum and thermal properties from given force constants (8 atoms): 22 s on 1 vCPU (Intel Xeon).", "phonopy, phonon density of states from given force constants (8 atoms): 9 s on 1 vCPU (Intel Xeon).", "phonopy, phonon dispersion from given force constants (8 atoms): 1 s on 1 vCPU (Intel Xeon).", "Together these used 40 vCPU-hours."]}}